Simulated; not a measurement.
{"formula": "BiNiB3O7", "space_group": "Aem2", "property": "piezoelectric response", "method": {"name": "r²SCAN+U (U = 2.4 eV on Ni), from the Berry phases and stresses of strained cells, the Born charges and the vibrations at Γ, at 0 K, with those charges from Berry phases, and with the electronic permittivity in HSE06, in its magnetic order", "program": "dft", "known_error": "In our tests of r²SCAN on three crystals like wurtzite, d₃₃ was 2 to 20% from the measured one, and a soft crystal's coefficients, or those whose electrons' and atoms' parts largely cancel, can be much further off; none of those tests was on a magnet."}, "notes": ["The coefficients are the independent ones of one domain, in Voigt's notation, with x along a and y in the plane of a and b. e is for a held strain, and d for a free crystal. Both change sign in the inverted crystal.", "The values leave out spin–orbit coupling.", "The remaining notes are on the crystal's structure and ground state.", "In our tests on oxides of divalent Mn or Ni, the gap in r²SCAN with a U was mostly too narrow, by up to 1.8 eV.", "With spin–orbit coupling a gap in r²SCAN+U is usually too narrow, so it needn't be nearer the real one than the gap without.", "r²SCAN+U can choose the wrong magnetic order, or give one to a crystal that really has none."], "caution": "Some of these results are doubtful; see the notes after them.", "structure": {"cell": {"a": 4.601, "b": 11.88, "c": 8.082}, "sites": [["Bi", "4c", 0.0448, 0.25, 0], ["Ni", "4a", 0, 0, 0.2003], ["B", "4b", 0.5, 0, 0.4455], ["B", "8d", 0.451, 0.1339, 0.6937], ["O", "4c", 0.3201, 0.25, 0.6858], ["O", "8d", 0.2417, 0.1389, 0.1899], ["O", "8d", 0.3114, 0.0729, 0.5497], ["O", "8d", 0.3224, 0.0767, 0.8427]], "relaxed_in": "r²SCAN+U (U = 2.4 eV on Ni)", "starting_structure": "a guess, made by putting other elements into another crystal's structure, and relaxing or resizing it with learned potentials"}, "values": {"largest_longitudinal_e_C_per_m2": 1.6, "largest_longitudinal_d_pC_per_N": 5.0, "largest_shear_d_pC_per_N": 8.2, "size_of_hydrostatic_d_pC_per_N": 7.5, "largest_longitudinal_g_mV_m_per_N": 41.1, "largest_thickness_coupling_k2_percent": 7.1, "largest_shear_thickness_coupling_k2_percent": 5.2, "largest_clamped_film_e31f_C_per_m2": 0.87, "largest_harvesting_figure_GPa": 7.2, "e_C_per_m2": {"e15": 0.48, "e24": 0.86, "e31": 0.93, "e32": 1.32, "e33": 1.41}, "d_pC_per_N": {"d15": 6.2, "d24": 8.2, "d31": 1.7, "d32": 2.2, "d33": 3.6}, "elastic_constants_GPa": {"C11": 319, "C12": 74.5, "C13": 61.4, "C22": 382, "C23": 95.8, "C33": 301, "C44": 106, "C55": 77.2, "C66": 98.7}}, "ground_state": {"method": "r²SCAN+U", "program": "dft", "energy_above_hull_meV_per_atom": 0, "magnetic_order": "antiferromagnetic"}, "notes_on_the_results": {"notes": ["Those differ slightly, which adds to the error of any difference between the runs, and can by itself fail a check.", "Perturbation theory here doesn't take r²SCAN with spin, so the electronic permittivity, on which k² and g rest in part, is HSE06's. The field's k-mesh was a little too coarse. So HSE06's response is corrected by half of the change that PBEsol+U shows from that mesh to a converged one, since HSE06's electronic permittivity changed by about that share in our tests. Uncorrected, the mean electronic permittivity is 3.88. In our tests HSE06's electronic permittivity was 5% below the measured one in MnO, and 7 to 25% below PBEsol+U's in four oxides.", "The longitudinal e is largest in size along (x, y, z) = (0.00, 0.62, 0.79), at +1.60 C/m². Of that, −0.09 comes from the electrons with the atoms held, and +1.69 from the atoms' shifts.", "A plate's most nearly longitudinal thickness vibration has a coupling k² of up to 7.1%, with the plate's normal along (x, y, z) = (0.00, 0.50, 0.86). Along it, the static permittivity with the cell held is 12.0, and the stiffness against stretching is 309 GPa. A shear thickness vibration's k² is up to 5.2%, with the normal along b. Its motion is along (x, y, z) = (0.00, 0.00, 1.00), with an e of 0.86 C/m² in size and a stiffness at zero field of 106 GPa. The static permittivity along that normal is 14.5.", "In a film that its substrate holds in the plane, the transverse coefficient e₃₁,f, which is the charge on its faces for a stretch in the plane, is up to 0.87 C/m² in size, with the film's normal along c. With that normal, e₃₁,f is +0.87 C/m² for a stretch along (x, y, z) = (0.00, 1.00, 0.00), against +0.64 for one across that. Of the +0.87, +0.12 comes from the electrons with the atoms held, and +0.75 from the atoms' shifts, to which the vibration at 132 cm⁻¹ (45% Bi, 30% Ni and 19% O, by kinetic energy) gives +0.58. The harvesting figure e₃₁,f²/ε is up to 7.2 GPa, with the normal along c, where the film's relative permittivity is 11.9.", "In size, the largest longitudinal d is 5.0 pC/N, along (x, y, z) = (0.00, 0.70, 0.72). The largest voltage coefficient g of a plate with electrodes on its faces, which is d over the free crystal's permittivity, both along its normal, is 41.1 mV m/N, along (x, y, z) = (0.00, 0.64, 0.77). The largest shear coefficient of any cut is 8.2 pC/N in size, with the field along b, and the shear in a plane that contains the field. The hydrostatic coefficient, which is the polarisation that an equal pressure on all sides gives, is 7.5 pC/N in size. For a field along the polar axis, in whichever sense gives the larger result, the least of the three principal strain coefficients is 1.7 pC/N, so the crystal swells in every direction.", "For comparison, the crystal was relaxed again and calculated wholly in PBEsol, with a U of 6.2 eV on Ni. Its volume there is 0.6% smaller. Its gap on the k-mesh is then 2.73 eV. That gives a largest longitudinal e of 1.77 C/m² and d of 5.5 pC/N. That relaxation, and any run in PBEsol with phonons or Berry phases, count in this record's times, but not in its values.", "The remaining notes are on the crystal's structure and ground state.", "The ground state's band edges weren't searched for again with spin–orbit coupling, so its gap with that may be too wide."]}, "run_times": {"this_property": ["r²SCAN+U finite-difference Γ-point phonons with their ground state (48 atoms, 3×3×3 k-mesh, spin-polarised): 13 min on 16 vCPUs (AMD EPYC).", "r²SCAN+U single point with Berry-phase polarisation, 46 runs (48 atoms, 3×3×3 k-mesh, spin-polarised): 16 to 39 s each on 16 vCPUs (AMD EPYC), summing to 23 min.", "HSE06 single point (48 atoms, 8 k-points, spin-polarised): 47 s on 16 vCPUs (AMD EPYC).", "HSE06 DFPT permittivity and Born charges with their ground state (48 atoms, 8 k-points, spin-polarised): 41 min on 32 vCPUs (AMD EPYC).", "PBEsol+U single point (48 atoms, 3×3×3 k-mesh, spin-polarised): 33 s on 4 vCPUs (AMD EPYC).", "PBEsol+U single point, 2 runs (48 atoms, 96 k-points, spin-polarised): 36 to 42 s each on 16 vCPUs (AMD EPYC).", "PBEsol+U single point with band energies, 6 runs (48 atoms, 96 k-points, spin-polarised): from 45 s (bands at 20 k-points) to 89 s (bands at 56 k-points) on 16 vCPUs (AMD EPYC), summing to 6.2 min.", "PBEsol+U DFPT permittivity and Born charges with their ground state (48 atoms, 8 k-points, spin-polarised): 4.2 min on 16 vCPUs (AMD EPYC).", "PBEsol+U DFPT permittivity and Born charges with their ground state (48 atoms, 45 k-points, further k-points of its own for the field's response, spin-polarised): 1.9 min on 16 vCPUs (AMD EPYC).", "PBEsol+U relaxation (48 atoms, 3×3×3 k-mesh, spin-polarised, 6 steps): 23 s on 16 vCPUs (AMD EPYC).", "PBEsol+U DFPT Γ-point phonons, permittivity and Born charges with their ground state (48 atoms, 45 k-points, further k-points of its own for the field's response, spin-polarised): 12 min on 16 vCPUs (AMD EPYC).", "PBEsol+U single point with Berry-phase polarisation (48 atoms, 3×3×3 k-mesh, spin-polarised): 50 s on 4 vCPUs (AMD EPYC).", "PBEsol+U single point with Berry-phase polarisation, 6 runs (48 atoms, 3×3×3 k-mesh, spin-polarised): 19 to 28 s each on 16 vCPUs (AMD EPYC), summing to 2.3 min.", "Together these used 39 vCPU-hours."]}}